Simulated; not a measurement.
{"material": "Ni(111) on ZrSiO₄(101) (zircon structure)", "family": "metal films on oxides and halides", "design": {"metal": "Ni(111)", "substrate": "ZrSiO4(101)"}, "interface": "Ni(111) on ZrSiO₄(101) (zircon structure)", "metal_structure": "fcc", "model": "A clean film on a clean face, at 0 K. It is strained to a common cell with at least six of its atoms to a layer, and never to a smaller one or a multiple of that, even where the two lattices match, so it usually meets the face at many different sites. The work of adhesion is the work to part them, or twice the metal's surface energy if that is less. The contact angle follows from it by the Young–Dupré equation.", "method": "r²SCAN+rVV10 with PAW at 450 eV, in the DFT code. The learned potential PET-MAD searched for the face's reconstruction and the film's placing, and DFT relaxed the lowest that it found, with the ceramic's lower half held and the film's outer layers rigid. There is no dipole correction. Each material's crystal and surface energy, and an insulator's band edges, were calculated once beforehand, and aren't among this design's timed runs.", "check_against_measurements": {"summary": "The work of adhesion was compared with published wetting, mostly read at second hand (Harding 1970, Ogino 1973, Li 1992, Gladkikh 2015, and others). Nearly all is of liquid drops, whose works were divided by 0.78, the median ratio of the liquids' measured tensions to the calculated surface energies. On 46 pairs, changes were 0.73 J/m² off, against 0.84 for predicting none, but changes of substrate alone were no better than predicting none, and Fe, Co and Ni on silica came out about 1 J/m² too low. So the least change is supported only for a change of metal. A single contact angle, fitted to all pairs, does better, at 0.60. Pairs that reacted in the laboratory were left out, though some are allowed here, such as Ti on MgO. The angle was not scored, and the height and the barrier are unchecked. Three pairs that were found later, on Y₂O₃ and BaTiO₃, were missed by 0.4 to 0.6 J/m², and leave those figures nearly as they are. Only 16 of the listed crystals were compared, so the rest are unchecked, as are films of Sb, Bi and compounds.", "properties": {"work of adhesion": {"bar": "missed, with an error in a change of 0.73 J/m² where at most 0.45 was allowed, and 73% of signs right where 80% were needed", "least_change_taken_as_resolved": "0.8 J/m²"}}, "failed": {"a work of adhesion's change between two substrates": "an error in a change of 0.68 J/m², against a bar of 0.45 and 0.60 for predicting no change"}}, "warnings": ["The pair was screened for reactions by a potential with no spin, which can miss this metal's."], "work_of_adhesion_J_per_m2": 1.46, "work_to_part_J_per_m2": 1.46, "work_to_part_before_sides_relax_J_per_m2": 1.87, "work_to_part_by_PET_MAD_J_per_m2": 1.22, "given_back_as_sides_relax_J_per_m2": {"film": 0.21, "ceramic": 0.2}, "contact_angle_degrees": 114, "metal_surface_energy_J_per_m2": 2.47, "ceramic_surface_energy_mean_of_both_faces_J_per_m2": 1.92, "first_layer_above_highest_ceramic_atom_angstrom": 2.08, "first_layer_to_nearest_ceramic_atom": {"Ni–Zr": {"least_angstrom": 2.41, "mean_angstrom": 3.01, "film_atoms": 11, "film_atoms_near_the_least": 3, "near_means_within_angstrom": 0.35}, "Ni–O": {"least_angstrom": 2.03, "mean_angstrom": 2.59, "film_atoms": 11, "film_atoms_near_the_least": 5, "near_means_within_angstrom": 0.35}, "Ni–Si": {"least_angstrom": 3.07, "mean_angstrom": 3.64, "film_atoms": 11, "film_atoms_near_the_least": 5, "near_means_within_angstrom": 0.35}}, "in_the_top_angstrom_of_a_cell_of_the_bare_face": "4 O, 1 Zr and 1 Si", "area_angstrom2": 58.9, "film_principal_strains": [0.0419, -0.0123], "angle_as_laid_between_film_shortest_in_plane_bond_and_face_shortest_repeat_degrees": 11.5, "k_mesh": [4, 3, 1], "electron_barrier_with_HSE06_edges_eV": 3.02, "ceramic_HSE06_gap_on_its_mesh_eV": 6.51, "barrier_range_over_the_middle_atoms_eV": 0.85, "barrier_definition": "The bulk's HSE06 conduction edge, lined up on the electrostatic potential at the slab's middle atoms, less the slab's r²SCAN+rVV10 Fermi level. The range is the span of those atoms' line-ups. That span is between single sites of a thin, relaxed slab, and isn't the mean's error. In 173 test designs the innermost atoms alone moved the mean by at most about 0.25 eV.", "bulk_HSE06_and_r2SCAN_edges_seconds_on_16_CPUs": 24, "structure_relaxed_by_PET_MAD": {"cell_angstrom": [[3.935, 5.308, 0.0], [-7.16, 5.308, 0.0], [0.0, 0.0, 26.361]], "elements": ["Zr", "Zr", "O", "O", "O", "O", "O", "O", "O", "O", "Si", "Si", "Si", "Si", "O", "O", "O", "O", "O", "O", "O", "O", "Zr", "Zr", "Zr", "Zr", "O", "O", "O", "O", "O", "O", "O", "O", "Si", "Si", "Si", "Si", "O", "O", "O", "O", "O", "O", "O", "O", "Zr", "Zr", "Ni", "Ni", "Ni", "Ni", "Ni", "Ni", "Ni", "Ni", "Ni", "Ni", "Ni", "Ni", "Ni", "Ni", "Ni", "Ni", "Ni", "Ni", "Ni", "Ni", "Ni", "Ni", "Ni", "Ni", "Ni", "Ni", "Ni", "Ni", "Ni", "Ni", "Ni", "Ni", "Ni", "Ni", "Ni", "Ni", "Ni", "Ni", "Ni", "Ni", "Ni", "Ni", "Ni", "Ni"], "positions_angstrom": [[0.808, 1.458, 5.588], [-0.805, 6.766, 5.588], [1.8, 3.21, 5.5], [-3.747, 3.21, 5.5], [3.356, 5.307, 5.5], [-2.192, 5.307, 5.5], [-2.428, 7.969, 5.89], [-0.815, 2.661, 5.89], [-4.786, 5.605, 6.271], [0.762, 5.605, 6.271], [2.102, 4.612, 6.243], [-3.446, 4.612, 6.243], [-0.754, 2.616, 7.475], [-2.367, 7.924, 7.475], [0.576, 1.629, 7.636], [-1.037, 6.937, 7.636], [2.226, 4.519, 7.909], [-3.321, 4.519, 7.909], [-3.644, 7.345, 8.271], [-2.031, 2.037, 8.271], [-0.572, 4.005, 8.271], [-2.185, 9.313, 8.271], [-5.064, 5.81, 8.592], [0.483, 5.81, 8.592], [-3.966, 9.103, 9.652], [-2.341, 3.806, 9.645], [-6.836, 5.592, 10.01], [-1.284, 5.601, 9.991], [-5.361, 7.549, 10.092], [0.204, 7.568, 10.039], [1.428, 5.075, 10.385], [-4.085, 5.095, 10.374], [-2.415, 7.998, 10.631], [-0.816, 2.671, 10.68], [0.481, 1.662, 10.846], [-1.116, 7.002, 10.784], [1.629, 4.938, 12.01], [-3.924, 5.041, 12.01], [-4.171, 9.352, 11.927], [-2.586, 4.096, 11.999], [0.468, 1.516, 12.457], [-1.065, 6.899, 12.378], [0.487, 4.169, 12.874], [-5.134, 4.341, 12.831], [-3.807, 6.465, 12.788], [1.792, 6.328, 12.838], [-2.669, 8.195, 12.749], [-1.15, 2.852, 12.791], [0.363, 7.954, 14.991], [3.493, 10.85, 14.968], [2.732, 8.427, 15.196], [-1.245, 9.811, 14.785], [-1.976, 7.412, 15.134], [1.176, 10.292, 15.016], [-2.777, 11.797, 14.7], [-3.642, 9.35, 15.004], [-0.389, 12.204, 14.726], [-5.206, 11.376, 14.806], [-2.104, 14.28, 14.75], [1.358, 8.958, 16.975], [0.623, 6.555, 16.895], [3.8, 9.458, 16.946], [-0.231, 10.916, 16.857], [-0.999, 8.533, 16.924], [2.177, 11.325, 16.964], [-1.8, 12.844, 16.734], [-2.568, 10.429, 16.826], [0.54, 13.29, 16.921], [-4.143, 12.25, 16.909], [-4.977, 9.936, 16.86], [2.409, 9.971, 18.86], [1.63, 7.558, 18.86], [0.85, 5.146, 18.86], [0.814, 11.901, 18.86], [0.034, 9.488, 18.86], [-0.746, 7.076, 18.86], [-0.781, 13.831, 18.86], [-1.561, 11.419, 18.86], [-2.341, 9.006, 18.86], [-3.156, 13.349, 18.86], [-3.936, 10.936, 18.86], [0.306, 8.041, 20.861], [3.461, 10.936, 20.861], [2.681, 8.523, 20.861], [-1.289, 9.971, 20.861], [-2.069, 7.558, 20.861], [1.086, 10.454, 20.861], [-2.884, 11.901, 20.861], [-3.664, 9.488, 20.861], [-0.509, 12.384, 20.861], [-5.259, 11.419, 20.861], [-2.104, 14.314, 20.861]]}, "structure_relaxed_by_DFT": {"cell_angstrom": [[3.935, 5.308, 0.0], [-7.16, 5.308, 0.0], [0.0, 0.0, 26.361]], "elements": ["Zr", "Zr", "O", "O", "O", "O", "O", "O", "O", "O", "Si", "Si", "Si", "Si", "O", "O", "O", "O", "O", "O", "O", "O", "Zr", "Zr", "Zr", "Zr", "O", "O", "O", "O", "O", "O", "O", "O", "Si", "Si", "Si", "Si", "O", "O", "O", "O", "O", "O", "O", "O", "Zr", "Zr", "Ni", "Ni", "Ni", "Ni", "Ni", "Ni", "Ni", "Ni", "Ni", "Ni", "Ni", "Ni", "Ni", "Ni", "Ni", "Ni", "Ni", "Ni", "Ni", "Ni", "Ni", "Ni", "Ni", "Ni", "Ni", "Ni", "Ni", "Ni", "Ni", "Ni", "Ni", "Ni", "Ni", "Ni", "Ni", "Ni", "Ni", "Ni", "Ni", "Ni", "Ni", "Ni", "Ni", "Ni"], "positions_angstrom": [[0.808, 1.458, 5.588], [-0.805, 6.766, 5.588], [1.8, 3.21, 5.5], [-3.747, 3.21, 5.5], [3.356, 5.307, 5.5], [-2.192, 5.307, 5.5], [-2.428, 7.969, 5.89], [-0.815, 2.661, 5.89], [-4.786, 5.605, 6.271], [0.762, 5.605, 6.271], [2.102, 4.612, 6.243], [-3.446, 4.612, 6.243], [-0.754, 2.616, 7.475], [-2.367, 7.924, 7.475], [0.576, 1.629, 7.636], [-1.037, 6.937, 7.636], [2.226, 4.519, 7.909], [-3.321, 4.519, 7.909], [-3.644, 7.345, 8.271], [-2.031, 2.037, 8.271], [-0.572, 4.005, 8.271], [-2.185, 9.313, 8.271], [-5.064, 5.81, 8.592], [0.483, 5.81, 8.592], [-3.958, 9.097, 9.658], [-2.335, 3.801, 9.648], [-6.828, 5.591, 10.004], [-1.275, 5.601, 9.984], [-5.357, 7.542, 10.082], [0.205, 7.563, 10.026], [1.437, 5.067, 10.365], [-4.078, 5.095, 10.344], [-2.411, 7.989, 10.62], [-0.809, 2.668, 10.66], [0.486, 1.662, 10.842], [-1.113, 7.001, 10.78], [1.638, 4.938, 11.993], [-3.927, 5.037, 11.98], [-4.163, 9.343, 11.91], [-2.588, 4.085, 11.961], [0.479, 1.523, 12.453], [-1.054, 6.9, 12.376], [0.488, 4.174, 12.845], [-5.145, 4.345, 12.781], [-3.782, 6.451, 12.758], [1.806, 6.337, 12.794], [-2.658, 8.19, 12.76], [-1.141, 2.858, 12.78], [0.321, 7.987, 14.984], [3.463, 10.894, 14.942], [2.681, 8.467, 15.167], [-1.286, 9.857, 14.803], [-2.023, 7.464, 15.142], [1.138, 10.344, 14.999], [-2.823, 11.83, 14.722], [-3.666, 9.376, 15.016], [-0.429, 12.253, 14.759], [-5.233, 11.396, 14.827], [-2.124, 14.3, 14.78], [1.329, 8.989, 16.974], [0.584, 6.566, 16.907], [3.76, 9.48, 16.949], [-0.263, 10.931, 16.881], [-1.024, 8.549, 16.944], [2.141, 11.356, 16.971], [-1.832, 12.863, 16.773], [-2.612, 10.453, 16.853], [0.512, 13.32, 16.943], [-4.184, 12.303, 16.921], [-5.003, 9.957, 16.885], [2.38, 9.987, 18.891], [1.6, 7.574, 18.891], [0.82, 5.162, 18.891], [0.785, 11.917, 18.891], [0.005, 9.505, 18.891], [-0.775, 7.092, 18.891], [-0.81, 13.848, 18.891], [-1.59, 11.435, 18.891], [-2.37, 9.022, 18.891], [-3.186, 13.365, 18.891], [-3.965, 10.952, 18.891], [0.276, 8.057, 20.892], [3.431, 10.952, 20.892], [2.652, 8.54, 20.892], [-1.319, 9.987, 20.892], [-2.098, 7.574, 20.892], [1.056, 10.47, 20.892], [-2.914, 11.917, 20.892], [-3.694, 9.505, 20.892], [-0.539, 12.4, 20.892], [-5.289, 11.435, 20.892], [-2.134, 14.33, 20.892]]}, "run_times": ["search of a film's placings with PET-MAD (92 atoms): 89 s on 16 vCPUs (AMD EPYC).", "r²SCAN+rVV10 relaxation of a slab, 5 runs (44 to 92 atoms): 59 to 978 s each on 16 vCPUs (AMD EPYC, Intel Xeon).", "r²SCAN+rVV10 levels of a slab (92 atoms): 218 s on 16 vCPUs (AMD EPYC)."]}